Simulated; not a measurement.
{"fragment": "CH3C(CH)O", "formula": "C3H4O", "face": "Mo(110)", "about": "Part of a network of reactions for the thermal atomic layer deposition of Mo on itself. The slab was cut from the crystal at rev-vdW-DF2's lattice (a = 3.149 Å), and is 6.7 Å thick, with its lowest 50% of atoms held. In rev-vdW-DF2's tests of this slab with Cl, CO and an adatom, a finer k-mesh than the energies' moved an energy of adsorption by up to 0.03 eV (1.5%), a wider cell (where the site was the same) by 0.02 eV (0.8%), and more held layers by 0.02 eV (0.9%), where the percentages are of those energies' mean size. ", "method": "Plane-wave PAW DFT. rev-vdW-DF2 made the structures and vibrations, from starts that learned potentials proposed, and r²SCAN+rVV10, optB88-vdW and RPBE are single points on those structures. optB88-vdW is close kin to rev-vdW-DF2, so their agreement shows little, and RPBE has no dispersion, so it binds large fragments too weakly. A star marks what is adsorbed. Each fragment is alone in its cell on a clean face, where a film that grows is crowded and rough. Energies are electronic, with no zero-point energy unless they say so. The slab is Mo64, with its lowest 32 atoms held, in a cell of 1.12 nm² by 25 Å, with a dipole correction. Its k-mesh is 2×2 shifted for structures and 3×3 for energies, which are extrapolated from a Gaussian smearing of 0.2 eV. Each energy had a search for lower electronic states. rev-vdW-DF2's also tested for a magnet, and the other methods have spin only where it found one. Free molecules and solids were relaxed in rev-vdW-DF2 too, in cells and meshes of their own, and each method has one cutoff for them and the slab. Atoms count as bonded within 1.22 times the sum of their covalent radii plus 0.1 Å, and hollows of different stacking aren't told apart. Wavenumbers are with the slab held still, so by the reduced mass the stretch of a bond to one of its atoms is too low, by up to about half where that atom is much the lighter.", "search": "The learned potential PET-MAD relaxed 112 starts, which were made by docking it at random sites. It then tried 64 changes to the lowest. Another learned potential relaxed 144 more starts. DFT relaxed 5 of the proposed structures.", "known_errors": ["Against 9 binding energies of H, O and small molecules on Ru, Rh and Ir, derived from measurements, the mean absolute error was 0.33 eV (29% of the mean size) in rev-vdW-DF2, 0.49 (43%) in r²SCAN+rVV10, 0.33 (29%) in optB88-vdW and 0.29 (25%) in RPBE. In rev-vdW-DF2, all of them were too strong. RPBE's error is mostly that of NH₃ and two alkanes, which it binds too weakly or not at all. In rev-vdW-DF2, 7 differences between them of over 0.2 eV (0.61 on average) were 25% off, and 100% had the right sign. So rev-vdW-DF2 missed our pass mark (0.2 eV and 25%, with differences under 50% off and 85% right in sign). Trends between faces are barely tested. No measured case had a halogen, a precursor or a large ligand, or was on Mo or a compound.", "A random 75 early fragments were searched again, about three times as hard and from another seed. In rev-vdW-DF2 that found a state over 0.1 eV lower (3% of a mean formation energy) in 6 of them, by at most 0.8 eV. The larger ones among them had had about 50 to 65 starts on PET-MAD, where later ones have 112."], "formation_energy_eV": {"reaction": "3 CH4(g) + H2O(g) → CH3C(CH)O* + 5 H2(g)", "rev-vdW-DF2": 1.26, "r²SCAN+rVV10": 1.46, "optB88-vdW": 1.26, "RPBE": 2.71, "range": "1.45 eV, 87% of their mean size (0.20 eV without RPBE)", "signs": "agree"}, "in_rev-vdW-DF2": {"bonded": "C to 3 Mo; C to 2 Mo; O to 2 Mo", "bonds_to_the_slab_Å": {"C1–Mo(s)": [2.15, 2.23, 2.33], "C3–Mo(s)": [2.41, 2.52], "O8–Mo(s)": [2.06, 2.23]}, "own_bonds_Å": {"C1–H2": 1.11, "C1–C3": 1.45, "C3–C4": 1.5, "C4–H5": 1.1, "C4–H6": 1.1, "C4–H7": 1.1, "C3–O8": 1.41}, "bader_charge_e": -1.37, "bader_charges_e": {"C1": -0.72, "H2": 0.05, "C3": 0.27, "C4": 0.04, "H5": 0.02, "H6": 0.02, "H7": 0.02, "O8": -1.06}, "work_function_eV": {"clean": 4.84, "with_it": 4.46}, "d_band_centre_of_the_bonded_atoms_when_clean_eV": -0.21, "largest_move_of_a_slab_atom_Å": 0.14, "wavenumbers_cm-1": "114 121 199 212 259 300 359 458 502 514 651 773 920 942 1006 1124 1242 1349 1418 1422 2839 2921 2997 3031", "poses_and_their_eV_above_it_on_the_structures_mesh": [["C to 3 Mo; C to 2 Mo; O to 2 Mo", 0.0], ["C to 2 Mo; C to 1 Mo; O to 2 Mo", 0.04], ["C to 3 Mo; C to 1 Mo; O to 2 Mo", 0.05]], "structure_Å": "C1 0.00 0.00 1.52; H2 -0.52 0.59 2.30; C3 1.20 -0.69 1.97; C4 1.88 -0.37 3.27; H5 2.88 -0.84 3.31; H6 1.28 -0.75 4.11; H7 2.01 0.72 3.39; O8 1.15 -2.07 1.69; Mo(s) -1.31 0.79 0.02; Mo(s) -0.42 -1.81 0.12; Mo(s) 1.50 0.74 0.04; Mo(s) 2.44 -1.85 0.11"}, "run_times": ["a search for a fragment's poses with the learned potential PET-MAD (72 atoms): 229 s on 16 vCPUs (AMD EPYC).", "relaxations with a learned potential, and not DFT (72 atoms): 11 s on one shared H100.", "rev-vdW-DF2 relaxation of a slab, 6 runs (64 to 72 atoms): 29 to 220 s each on 16 vCPUs (AMD EPYC, Intel Xeon).", "rev-vdW-DF2 single point on a slab, with a search for lower electronic states, 4 runs (64 to 72 atoms): 20 to 473 s each on 16 vCPUs (AMD EPYC).", "r²SCAN+rVV10 single point on a slab, with a search for lower electronic states, 2 runs (64 to 72 atoms): 166 to 234 s each on 16 vCPUs (AMD EPYC).", "optB88-vdW single point on a slab, with a search for lower electronic states, 2 runs (64 to 72 atoms): 41 to 94 s each on 16 vCPUs (AMD EPYC).", "RPBE single point on a slab, with a search for lower electronic states, 2 runs (64 to 72 atoms): 45 to 92 s each on 16 vCPUs (AMD EPYC).", "rev-vdW-DF2 force constants of an adsorbate by finite differences in the DFT code, 2 runs (72 atoms): 500 to 611 s each on 16 vCPUs (AMD EPYC)."]}